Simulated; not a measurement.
{"formula": "La2Rh3Sn5", "space_group": "Cmc2_1", "property": "electric field gradients and quadrupole couplings", "method": {"name": "r²SCAN", "program": "dft", "known_error": "In our tests on 74 crystals, 83 quadrupole couplings of various elements lay typically 10% from the measured ones, and within 25% four times in five, though small ones can be far off."}, "notes": ["The gradients are for atoms at rest. Vzz is the tensor's principal value of largest size. A coupling is the size of eQVzz/h, for the isotope's tabulated quadrupole moment Q (Stone, IAEA, INDC(NDS)-0833, 2021). A site's number counts its element's sites in the structure's order.", "Spin–orbit coupling is left out, which can move the gradients at and beside Sn. In our tests it moved some heavy elements' by next to nothing, and Bi's in Bi₂Se₃ by over half."], "caution": "Some of these results are doubtful; see the notes after them.", "values": {"sites": {"La1": {"Vzz_1e21_V_per_m2": 8.15, "asymmetry": 0.02, "Vzz_axis": "at 16° to its shortest bond (to Rh)", "isotope": "139La", "quadrupole_coupling_size_MHz": 40.6, "highest_NQR_line_MHz": 8.7}, "La2": {"Vzz_1e21_V_per_m2": 6.94, "asymmetry": 0.6, "Vzz_axis": "at 59° to its shortest bond (to Sn)", "isotope": "139La", "quadrupole_coupling_size_MHz": 34.5, "highest_NQR_line_MHz": 7.13}, "Rh1": {"Vzz_1e21_V_per_m2": 7.53, "asymmetry": 0.58}, "Rh2": {"Vzz_1e21_V_per_m2": 0.61, "asymmetry": 0.65}, "Rh3": {"Vzz_1e21_V_per_m2": 2.24, "asymmetry": 0.96}, "Sn1": {"Vzz_1e21_V_per_m2": 21.6, "asymmetry": 0.12}, "Sn2": {"Vzz_1e21_V_per_m2": 7.9, "asymmetry": 0.63}, "Sn3": {"Vzz_1e21_V_per_m2": 11.9, "asymmetry": 0.26}, "Sn4": {"Vzz_1e21_V_per_m2": -14.5, "asymmetry": 0.18}, "Sn5": {"Vzz_1e21_V_per_m2": 3.84, "asymmetry": 0.16}}}, "structure": {"cell": {"a": 4.547, "b": 26.775, "c": 7.322}, "sites": [["La", "4a", 0, 0.0261, 0], ["La", "4a", 0, 0.3276, 0.0335], ["Rh", "4a", 0, 0.1065, 0.7529], ["Rh", "4a", 0, 0.2766, 0.543], ["Rh", "4a", 0, 0.4478, 0.7828], ["Sn", "4a", 0, 0.0957, 0.3806], ["Sn", "4a", 0, 0.2057, 0.8349], ["Sn", "4a", 0, 0.2108, 0.2498], ["Sn", "4a", 0, 0.3771, 0.5021], ["Sn", "4a", 0, 0.4512, 0.1629]], "relaxed_in": "r²SCAN", "starting_structure": "a calculated one from the Alexandria database"}, "ground_state": {"method": "r²SCAN", "program": "dft", "energy_above_hull_meV_per_atom": 13, "magnetic_order": "none"}, "notes_on_the_results": {"notes": ["At Rh1, Rh2, Rh3, Sn1, Sn2, Sn3, Sn4 and Sn5, a coarser mesh of k-points may change the gradient by up to a quarter, or by 0.04 × 10²¹ V/m² where it is small.", "Where the asymmetry is near 1, Vzz's sign and axis say little.", "The remaining notes are on the crystal's structure and ground state.", "The crystal lies 13 meV per atom above another structure of this formula, a measured one (COD 1523037) in space group Ibam."]}, "run_times": {"this_property": ["r²SCAN single point with electric field gradients, 2 runs (20 atoms): 50 s (288 k-points) and 1.7 min (450 k-points) on 16 vCPUs (Intel Xeon)."]}}